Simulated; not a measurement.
{"material": "amorphous Ta₅₄Zn₃₀Si₁₆ oxide", "family": "optical oxide films and glasses", "design": {"base": "Ta", "second": "Zn", "second_percent": 30, "third": "Si", "third_percent": 16, "fourth": null, "fourth_percent": 0}, "nominal_atomic_percent": {"O": 66.33, "Si": 5.39, "Ta": 18.18, "Zn": 10.1}, "method": "One cell of this glass, which learned potentials quenched from the melt and DFT then relaxed. One cell's values scatter about the glass's. Springs kept the hot anions from pairing. So fast a quench leaves more disorder than a real glass has, and the composition may really crystallise or unmix. VASP then calculated the cells in r²SCAN+rVV10 at one k-point, without spin. A cell counts as relaxed if no force is over 0.15 eV/Å. A learned potential proposes how the ions follow a strain or a field, and directions in which it slides are pinned. That can leave one cell's modulus a fifth too high. The moduli are Voigt's averages, an upper bound. Neighbours are counted within 1.32 times the cation's usual distance to its three nearest anions, and their means are over the cations. The mean bond length averages each kind of bond's median. The formation energy is from the elements' crystals and molecules, whose runs had their own cutoff and k-meshes, with no correction. The electrons' responses are plain r²SCAN's. The spectrum is of independent electrons on a finer mesh, with the empty bands raised by HSE06's shift. Tauc's line is fitted where α is 30,000 to 200,000 per cm, and no gap is given where it ends well below the cells' lowest transitions. The index is at 633 nm, from ε∞ in a finite field, with that spectrum's dispersion.", "check_against_measurements": {"summary": "Against measurements on dense films and bulk glasses of oxides and oxynitrides, this method's mean error, and its root-mean-square error in a change, were: density 1% low and 5% (45 cases); Young's modulus 18% low and 21% (29 cases); index 1% high and 3% (34 cases); dielectric constant κ 3% low and 37% (76 cases); Tauc gap 13% low and 23% (31 cases, and 1 with no value). Over amorphous materials of all sorts, they were 1% high and 2% for 50 bond lengths, and 1% high and 13% for 53 coordination numbers. No formation energy or thermal conductivity was compared.", "properties": {"density": {"bar": "met", "least_change_taken_as_resolved": "12%"}, "Young's modulus": {"bar": "missed, with an error in a change of 21% (23% among films), against a bar of 11% and 64% for predicting no change", "least_change_taken_as_resolved": "26%"}, "refractive index": {"bar": "missed, with an error in a change of 4.1% among films, against a bar of 3.5% and 19% for predicting no change", "least_change_taken_as_resolved": "7%"}, "dielectric constant κ": {"bar": "missed, with an error in a change of 37% (45% among films), against a bar of 15% and 90% for predicting no change", "least_change_taken_as_resolved": "57%"}, "Tauc gap": {"bar": "missed, with an error in a change of 23%, against a bar of 9% and 39% for predicting no change", "least_change_taken_as_resolved": "26%"}, "mean bond length": {"bar": "missed, with an error in a change of 2.7% among films, against a bar of 2% and 22% for predicting no change", "least_change_taken_as_resolved": "4%"}, "mean coordination number": {"bar": "missed, with an error in a change of 13% (15% among films), against a bar of 10% and 69% for predicting no change", "least_change_taken_as_resolved": "17%"}}}, "atoms_in_the_cell": {"O": 67, "Si": 6, "Ta": 18, "Zn": 10}, "density_g_per_cm3": 6.246, "youngs_modulus_gpa": 97.651, "mean_coordination": 4.912, "mean_bond_length_angstrom": 1.908, "formation_energy_ev_per_atom": -2.743, "bulk_modulus_gpa": 66.794, "shear_modulus_gpa": 38.863, "failures": [], "structure_from_the_learned_potential": {"cubic_cell_side_angstrom": 11.158, "positions_angstrom": {"O": [[10.152, 3.142, 10.758], [5.321, 5.97, 4.328], [10.867, 9.806, 10.988], [1.519, 0.05, 1.291], [8.021, 8.812, 4.306], [2.919, 5.55, 2.732], [2.946, 1.518, 4.52], [2.403, 5.791, 9.096], [0.638, 4.938, 1.022], [9.82, 6.751, 5.186], [4.209, 10.323, 5.725], [9.534, 8.398, 7.42], [2.486, 9.303, 10.449], [4.417, 7.233, 0.061], [5.155, 6.089, 9.113], [4.492, 4.389, 0.941], [4.096, 8.606, 8.4], [0.239, 1.026, 3.679], [0.61, 7.648, 9.043], [5.271, 4.114, 6.965], [9.333, 1.532, 5.301], [10.368, 4.701, 3.559], [2.65, 3.578, 7.535], [10.517, 10.364, 5.421], [5.995, 0.975, 4.638], [0.604, 5.83, 7.185], [1.919, 9.206, 6.444], [6.744, 10.182, 7.004], [3.409, 6.091, 6.465], [4.515, 3.694, 9.368], [7.788, 6.027, 2.878], [7.639, 3.832, 4.9], [1.271, 6.222, 4.406], [10.985, 5.253, 9.679], [6.978, 1.746, 6.901], [0.286, 1.166, 9.993], [5.263, 2.898, 3.126], [6.896, 7.947, 9.118], [9.178, 10.886, 3.21], [8.189, 8.763, 1.685], [9.259, 5.204, 0.676], [2.108, 10.199, 4.023], [2.957, 0.784, 10.035], [0.576, 10.13, 8.648], [8.644, 9.925, 9.104], [9.77, 4.181, 6.394], [1.586, 1.291, 6.895], [3.52, 4.059, 4.679], [7.077, 7.342, 6.357], [8.706, 1.135, 10.624], [3.948, 0.232, 2.424], [2.406, 2.541, 2.182], [5.956, 1.415, 0.897], [6.868, 6.339, 0.341], [1.574, 7.643, 1.878], [3.491, 8.088, 4.53], [9.378, 7.613, 10.553], [6.779, 3.789, 10.371], [4.511, 1.551, 7.346], [6.661, 10.526, 2.681], [8.151, 3.012, 2.145], [5.664, 9.992, 10.513], [7.706, 3.768, 8.025], [0.848, 3.594, 5.206], [6.176, 1.266, 9.385], [10.212, 7.067, 2.18], [9.68, 1.943, 8.248]], "Si": [[2.927, 9.456, 5.216], [0.844, 6.078, 8.762], [10.581, 4.632, 11.114], [10.069, 0.401, 4.394], [9.98, 1.804, 9.87], [8.039, 9.738, 2.979]], "Ta": [[0.664, 6.203, 2.485], [8.732, 2.685, 6.777], [1.364, 10.853, 10.616], [5.588, 5.167, 10.778], [2.28, 2.718, 5.812], [3.475, 6.216, 4.569], [7.646, 8.589, 7.536], [3.674, 3.78, 2.571], [10.962, 5.376, 5.537], [2.0, 0.657, 3.038], [10.257, 8.989, 9.435], [6.081, 2.877, 8.418], [3.861, 5.065, 8.008], [5.589, 0.929, 2.682], [5.165, 8.303, 9.819], [8.522, 4.344, 3.317], [5.569, 0.358, 6.305], [8.611, 7.019, 0.997]], "Zn": [[7.379, 10.995, 10.015], [4.764, 0.625, 10.645], [2.182, 8.762, 8.362], [0.68, 10.755, 6.8], [2.797, 1.741, 8.44], [9.754, 8.607, 5.376], [7.616, 2.451, 0.413], [7.103, 7.034, 4.464], [5.706, 4.065, 5.063], [2.756, 7.917, 0.55]]}}, "structure_relaxed_by_dft": {"cubic_cell_side_angstrom": 11.105, "positions_angstrom": {"O": [[10.034, 3.121, 10.652], [5.318, 6.073, 4.305], [10.78, 9.8, 10.888], [1.437, 10.991, 1.207], [8.062, 8.689, 4.298], [2.733, 5.261, 2.927], [2.982, 1.816, 4.147], [2.388, 5.848, 9.182], [0.616, 4.869, 1.013], [9.648, 6.499, 5.226], [4.247, 10.267, 5.643], [9.462, 8.397, 7.365], [2.53, 9.287, 10.234], [4.348, 7.15, 0.085], [5.135, 6.018, 9.177], [4.377, 4.405, 1.167], [4.08, 8.39, 8.242], [0.13, 0.997, 3.529], [0.584, 7.668, 9.04], [5.346, 4.186, 7.17], [9.201, 1.413, 5.259], [10.485, 4.637, 3.552], [2.625, 3.598, 7.628], [10.431, 10.199, 5.241], [6.009, 0.982, 4.555], [0.627, 5.855, 7.215], [1.912, 9.193, 6.36], [6.672, 10.243, 6.988], [3.375, 6.044, 6.451], [4.437, 3.699, 9.465], [7.829, 5.965, 2.911], [7.658, 3.852, 5.044], [1.2, 6.44, 4.416], [10.909, 5.228, 9.635], [6.825, 1.915, 6.92], [0.306, 1.232, 9.914], [5.266, 2.678, 2.818], [6.846, 7.893, 9.07], [8.941, 10.874, 3.131], [8.134, 8.715, 1.652], [9.176, 5.157, 0.647], [2.169, 10.298, 3.99], [2.953, 0.824, 10.052], [0.523, 10.126, 8.552], [8.509, 9.896, 9.07], [9.975, 3.917, 6.251], [1.328, 1.28, 6.423], [3.896, 4.004, 4.755], [6.962, 7.347, 6.366], [8.609, 1.154, 10.485], [3.872, 0.214, 2.165], [2.259, 2.452, 1.918], [6.242, 1.075, 0.86], [6.778, 6.301, 0.479], [1.677, 7.528, 1.864], [3.438, 8.044, 4.459], [9.292, 7.571, 10.478], [6.698, 3.773, 10.476], [4.109, 1.614, 6.913], [6.406, 10.159, 2.835], [8.227, 3.039, 2.27], [5.577, 9.893, 10.388], [7.915, 3.768, 8.128], [1.322, 3.88, 5.233], [5.892, 1.312, 9.228], [10.19, 7.022, 2.146], [9.64, 1.785, 8.124]], "Si": [[2.94, 9.442, 5.137], [0.827, 6.099, 8.791], [10.512, 4.587, 11.06], [9.942, 0.331, 4.287], [9.911, 1.786, 9.747], [7.916, 9.613, 2.984]], "Ta": [[0.696, 6.137, 2.489], [8.704, 2.639, 6.694], [1.326, 10.812, 10.427], [5.42, 5.169, 10.951], [2.465, 2.573, 5.877], [3.463, 6.166, 4.546], [7.557, 8.627, 7.497], [3.565, 3.48, 2.772], [11.06, 5.329, 5.543], [1.889, 0.687, 2.84], [10.125, 8.95, 9.367], [6.222, 3.066, 8.578], [3.792, 5.122, 8.046], [5.557, 0.746, 2.592], [5.095, 8.18, 9.727], [8.604, 4.357, 3.449], [5.506, 0.474, 6.231], [8.566, 6.961, 1.006]], "Zn": [[7.22, 11.005, 9.967], [4.707, 0.509, 10.733], [2.17, 8.731, 8.234], [0.568, 10.661, 6.673], [3.214, 2.153, 8.799], [9.757, 8.388, 5.329], [7.718, 2.477, 0.535], [7.046, 7.025, 4.47], [5.788, 4.213, 5.253], [2.667, 7.947, 0.435]]}}, "run_times": ["melt and quench on the learned potential PET-MAD-S 1.6 (with VASP's single points, to correct its pressure), 6 runs (98 to 101 atoms): 4,174 to 5,023 s each on 4 vCPUs (Intel Xeon).", "r²SCAN+rVV10 relaxation in VASP, 6 runs (98 to 101 atoms): 575 to 3,801 s each on 16 vCPUs (AMD EPYC, Intel Xeon).", "r²SCAN response to a field in VASP, 4 runs (98 to 101 atoms): 1,401 to 2,098 s each on 16 vCPUs (AMD EPYC, Intel Xeon).", "r²SCAN+rVV10 force constants in VASP, 4 runs (98 to 101 atoms): 1,192 to 1,677 s each on 16 vCPUs (AMD EPYC, Intel Xeon).", "r²SCAN+rVV10 elastic constants in VASP, 6 runs (98 to 101 atoms): 1,836 to 3,522 s each on 16 vCPUs (AMD EPYC, Intel Xeon).", "HSE06 levels in VASP, 4 runs (98 to 101 atoms): 198 to 374 s each on 16 vCPUs (AMD EPYC, Intel Xeon).", "r²SCAN optical spectrum in VASP, 4 runs (98 to 101 atoms): 599 to 915 s each on 16 vCPUs (AMD EPYC, Intel Xeon)."]}